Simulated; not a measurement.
{"formula": "FeAgGa", "space_group": "P4/nmm", "property": "optical response and colour of a metal", "method": {"name": "r²SCAN", "program": "dft", "known_error": "In our tests on 21 metals, its reflectance near 633 nm missed the measured one by 4 percentage points in the median, but by 19 to 28 in copper, TiN and AuAl₂, and in an earlier test by 38 in VN."}, "notes": ["The spectrum is that of independent particles, without local fields or spin–orbit coupling. The free electrons' damping isn't calculated, but taken as 0.1 eV. The transitions between bands are smeared by 0.1 eV, and their lifetimes, which would smooth peaks and dips, are left out.", "A reflectance is a flat surface's at normal incidence, and the colour is that of its mirror reflection in daylight. They and ε are means over polarisations. The film is free-standing and has that mean ε, and the sunlight is AM1.5G. The sphere is far smaller than the wavelength, and a value for a range is a mean over photon energy.", "r²SCAN puts the filled d bands of Ag too high, so any transitions from them begin too low, in a true metal by some tenths of an eV. These are the figures of the magnetic order that is given, and can change much with that order. The plasma energy and colour can be far off if the moments are false.", "The lowest plasmon is taken as the first energy at which ε₁ rises through zero with an ε₂ under 2, or under 5 if that zero is sharp. The strongest peak of energy loss can lie far higher. Over 8 eV ε₁ often grazes zero, so the plasmon can be many eV wide, and another zero could have counted. Its energy hasn't been tested against measurement.", "The remaining notes are on the crystal's structure and ground state.", "r²SCAN puts the magnetic metals Cr, Fe and Co too low in energy beside many of their compounds, so one that has been made can seem unstable, most of all where that element is among its competing phases.", "r²SCAN can give a metal moments that are too large, or that the real one lacks, and can choose the wrong order."], "values": {"unscreened_plasma_energy_of_free_electrons_eV": 6.09, "least_unscreened_plasma_energy_over_polarisations_eV": 5.53, "polarisation_of_plasmon_and_onset": "across c", "lowest_plasmon_eV": 13.02, "interband_onset_eV": null, "reflectance_percent": {"450 nm": 48, "550 nm": 49, "633 nm": 53, "650 nm": 52}, "permittivity_at_633_nm": {"ε1": -1.8, "ε2": 17}, "interband_ε2": {"0.5 eV": 39, "0.75 eV": 29, "1 eV": 19, "1.25 eV": 15, "1.5 eV": 13, "2 eV": 16, "3 eV": 12, "5 eV": 8.1}, "plasmonic_quality_−ε1/ε2_at_633_nm": 0.11, "colour_CIELAB": {"L*": 76, "a*": 3, "b*": 2, "C*": 3}, "sunlight_absorbed_by_an_opaque_piece_percent": 39, "daylight_through_a_10_nm_film_percent": 30, "width_of_hyperbolic_range_eV": 0.0, "absorption_of_a_small_sphere_in_water_um2_per_um3": {"400 to 700 nm": 17, "700 to 1350 nm": 7.3}, "mean_interband_ε2_from_800_to_2500_nm": 21}, "structure": {"origin_choice": 2, "cell": {"a": 2.999, "c": 9.67}, "sites": [["Fe", "2c", 0.25, 0.25, 0.0659], ["Ag", "2c", 0.25, 0.25, 0.3956], ["Ga", "2c", 0.25, 0.25, 0.7918]], "relaxed_in": "r²SCAN", "starting_structure": "a calculated one from the Alexandria database"}, "ground_state": {"method": "r²SCAN", "program": "dft", "energy_above_hull_meV_per_atom": 38, "magnetic_order": "ferromagnetic"}, "notes_on_the_results": {"notes": ["The free electrons' plasma energy is 6.09 eV (6.4 across c and 5.5 along c). The plasmon is given for light polarised across c, where the crystal conducts best. That polarisation's ε₁ first rises through zero at 2.37 eV, but with an ε₂ of 14 that is too damped to count as a plasmon. The lowest zero that is sharp, or has little loss, is the plasmon at 13.02 eV.", "Up to 8 eV, the mean ε₂ of the transitions between bands has a local peak of 17 at 1.9 eV. For light polarised across c, the ε₂ of the transitions between bands is already over 1 at 0.3 eV, the lowest energy that is looked at, so no onset is given. A clear window, in which it stays under 1 just above the plasmon, is looked for only where the plasmon lies under 5 eV.", "At 633 nm, by axis, ε is −3.2 + 19i across c and 0.83 + 13i along c. Depending on the polarisation, it reflects 56% across c and 46% along c, a contrast of 10 points.", "The absorption of a small sphere of it in water has no strong, clear peak between 0.5 and 5 eV, but rises to 66 μm² per μm³ by 5 eV. The sphere's plasmon needs ε₁ near −3.5 and a small ε₂.", "From 2.75 eV to 3.64 eV, ε₁ is negative for one polarisation and positive for another, and that is the widest of several such stretches. But to count as hyperbolic it has to be larger in size than ε₂ in both, and no such range is 0.05 eV wide. Within that stretch it comes nearest at 3.24 eV, where ε is −2.2 + 12i across c and 4.7 + 13i along c."]}, "run_times": {"this_property": ["r²SCAN single point with independent-particle optics (6 atoms, 1,152 k-points, 90 bands, k·p interpolation between the k-points, spin-polarised): 81 s on 4 vCPUs (AMD EPYC)."]}}